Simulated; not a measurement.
{"formula": "Hf2ZnAl3", "space_group": "P6_3/mmc", "property": "electric field gradients and quadrupole couplings", "method": {"name": "r²SCAN", "program": "our DFT code", "known_error": "In our tests on 74 crystals, 83 quadrupole couplings of various elements lay typically 10% from the measured ones, and within 25% four times in five, though small ones can be far off."}, "notes": ["The gradients are for atoms at rest. Vzz is the tensor's principal value of largest size. A coupling is the size of eQVzz/h, for the isotope's tabulated quadrupole moment Q (Stone, IAEA, INDC(NDS)-0833, 2021).", "Spin–orbit coupling is left out, which can move the gradients at and beside Hf. In our tests it moved some heavy elements' by next to nothing, and Bi's in Bi₂Se₃ by over half."], "caution": "Some of these results are doubtful; see the notes after them.", "values": {"sites": {"Hf": {"Vzz_1e21_V_per_m2": -8.27, "asymmetry": 0.0, "isotope": "177Hf", "quadrupole_coupling_size_MHz": 674, "highest_NQR_line_MHz": 144}, "Zn": {"Vzz_1e21_V_per_m2": 3.47, "asymmetry": 0.0, "isotope": "67Zn", "quadrupole_coupling_size_MHz": 10.2, "highest_NQR_line_MHz": 3.07}, "Al": {"Vzz_1e21_V_per_m2": -0.71, "asymmetry": 0.89, "Vzz_axis": "at right angles to c", "isotope": "27Al", "quadrupole_coupling_size_MHz": 2.51, "highest_NQR_line_MHz": 0.676}}}, "structure": {"cell": {"a": 5.248, "c": 8.457}, "sites": [["Hf", "4f", "1/3", "2/3", 0.0683], ["Zn", "2a", 0, 0, 0], ["Al", "6h", 0.8295, 0.659, 0.25]], "relaxed_in": "r²SCAN", "starting_structure": "a calculated one from the Alexandria database"}, "ground_state": {"method": "r²SCAN", "program": "our DFT code", "energy_above_hull_meV_per_atom": 20, "magnetic_order": "none"}, "repeats": [{"of": "a calculation of field gradients", "report": ["Electric field gradients at Al, by VASP in r²SCAN, for the crystal at rest. Vzz is the tensor's principal value of largest size, in 10²¹ V/m², and η its asymmetry. C_Q is the size of eQVzz/h, for ²⁷Al, which has spin 5/2 and Q = +146.6 mb. Every atom is held where it was in our DFT code's calculation of the field gradients.", "Al: Vzz = −0.59 at right angles to c and η = 0.28, so ²⁷Al has C_Q = 2.08 MHz and its highest NQR line at 0.614 MHz.", "Vzz at other sites: Hf −7.51, Zn +2.66.", "Spin–orbit coupling is left out, which can move the gradients at and beside Hf.", "In our tests in r²SCAN, gradients of under 10²¹ V/m² differed between the two codes by 0.09 × 10²¹ or more at one site in ten.", "The number of sites follows from the structure, which the repeat holds, so it isn't checked."]}], "notes_on_the_results": {"notes": ["By Löwdin's projections, Al's p orbital along the axis of Vzz holds 0.86 electrons, and the two across it 0.86 each on average. These counts move charge from anions to cations, so they compare only between sites with like neighbours, and to about 0.03 electron. In our tests an imbalance of under 0.2 electron followed the gradient poorly.", "At Hf and Zn, a coarser mesh of k-points may change the gradient by up to a quarter, or by 0.04 × 10²¹ V/m² where it is small.", "Where the asymmetry is near 1, Vzz's sign and axis say little.", "The remaining notes are on the crystal's structure and ground state.", "The crystal lies 20 meV per atom above another structure of this formula, one from the Materials Project in space group R-3m."]}, "run_times": {"this_property": ["Our DFT code, r²SCAN single point with electric field gradients (12 atoms, 1,152 k-points): 9 s on 16 vCPUs (AMD EPYC).", "Our DFT code, r²SCAN single point with electric field gradients (12 atoms, 600 k-points): 15 s on 4 vCPUs (AMD EPYC).", "Our DFT code, r²SCAN single point (12 atoms, 600 k-points): 31 s on 4 vCPUs (AMD EPYC).", "Together these used 5.5 vCPU-minutes."]}}